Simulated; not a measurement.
{"formula": "OsCl4F2", "space_group": "P-1", "property": "Mössbauer parameters", "of": {"nucleus": "189Os"}, "method": {"name": "r²SCAN+rVV10", "program": "dft", "known_error": "These runs use the DFT code's usual PAW data, as the ground state did."}, "notes": ["The parameters are for atoms at rest. Velocities are for the γ ray of 36.2 keV. The coupling is eQVzz, for the ground level's tabulated quadrupole moment Q of +860 mb (Stone, IAEA, INDC(NDS)-0833, 2021).", "The hyperfine field rests on the calculated magnetic order, leaves out its orbital and dipolar parts, which can be as large, and isn't given as a value. It has hardly been tested at this nucleus, and may be several times off.", "The isomer shift is against a source of ¹⁸⁹Ir, from the density at the nucleus by a straight line that is fitted to the measured shifts of 5 sites. So few sites, none of them in an alloy, make the known error itself unsure, and three of them are complex ions, which we calculated in salts of our own choice. We haven't compared this nucleus's calculated couplings with measured ones.", "Spin–orbit coupling is left out, which can move the gradients at and beside Os. In our tests it moved some heavy elements' by next to nothing, and Bi's in Bi₂Se₃ by over half.", "The gradients are those of the magnetic state, whose order, uneven filling of the orbitals or slight distortion can give a site a gradient or an asymmetry that the structure's symmetry forbids.", "The gradient at Os depends on how its open d shell is filled, which spin–orbit coupling, left out here, can change. In our tests on four salts of Fe with nearly degenerate d orbitals, the splittings were mostly 1.6 to 3 times too large.", "The remaining notes are on the crystal's structure and ground state.", "The crystal's molecules are separate and have unpaired electrons, so the run could miss a gap that needs those to stay on their own molecules, or the molecules to distort or pair up.", "Without a U, r²SCAN+rVV10 can turn an insulating oxide or halide with moments into a metal.", "The magnetic orders were compared without spin–orbit coupling, which is strong on Os, and can change which is lowest.", "r²SCAN+rVV10 can give a metal moments that are too large, or that the real one lacks, and can choose the wrong order."], "structure": {"cell": {"a": 5.081, "b": 6.013, "c": 5.795, "alpha": 116.51, "beta": 113.32, "gamma": 92.14}, "sites": [["Os", "1a", 0, 0, 0], ["Cl", "2i", 0.1559, 0.6344, 0.8728], ["Cl", "2i", 0.4338, 0.2099, 0.4155], ["F", "2i", 0.1649, 0.0963, 0.8104]], "relaxed_in": "r²SCAN+rVV10", "starting_structure": "a calculated one from the Alexandria database"}, "values": {"sites": {"Os": {"isomer_shift_mm_per_s": -0.43, "quadrupole_coupling_mm_per_s": 3.11, "Vzz_1e21_V_per_m2": 4.37, "asymmetry": 0.35, "Vzz_axis": "at 68° to its shortest bond (to F)", "contact_hyperfine_field_T": null}}}, "ground_state": {"method": "r²SCAN+rVV10", "program": "dft", "energy_above_hull_meV_per_atom": 19, "magnetic_order": "ferromagnetic"}, "notes_on_the_results": {"notes": ["At Os the calculation gives a contact hyperfine field of −65.8 T, counted as positive along the crystal's net spin moment.", "By Löwdin's projections in the DFT code, Os's d orbitals hold 5.87 electrons, and dxy + dx²−y² − (dxz + dyz)/2 − dz² is −0.06, with z along the axis of Vzz. These counts move charge from anions to cations, so they compare only between sites with like neighbours, and to about 0.03 electron. A positive imbalance makes Vzz more positive, but uneven p orbitals, which aren't counted, often outweigh it."]}, "run_times": {"this_property": ["r²SCAN+rVV10 single point with electric field gradients (7 atoms, 2,912 k-points, spin-polarised): 65 s on 16 vCPUs (Intel Xeon).", "r²SCAN+rVV10 single point with electric field gradients on a coarser k-mesh as a check (7 atoms, 1,430 k-points, spin-polarised): 93 s on 16 vCPUs (Intel Xeon).", "r²SCAN+rVV10 single point (7 atoms, 720 k-points, spin-polarised): 52 s on 16 vCPUs (Intel Xeon).", "Together these used 56 vCPU-minutes."]}}